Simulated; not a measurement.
{"material": "amorphous Al₀.₉Si₀.₁O₁.₃₃N₀.₁₅ on GaN", "family": "amorphous insulators on GaN and silicon carbide", "design": {"channel": "GaN", "host": "Al", "guest": "Si", "share": 0.1, "nitrogen": 0.1}, "what": "one cell of amorphous Al₀.₉Si₀.₁O₁.₃₃N₀.₁₅", "formula": "Al45N7O67Si5", "method": "Quenched from the melt with the learned potential PET-MAD, which also gave the vibrations, and relaxed with its cell in r²SCAN (our DFT code). The gap with vibrations is from one snapshot, so its difference from the gap at rest is noisy. A gap is at Γ. It passes over one filled level for every 20 anions, and up to as many empty ones that are spread over fewer than ten atoms. Our DFT code is version 0.2.0, and VASP is version 6.6.1, in our patched build r10. PET-MAD gives forces in two ways, as the gradient of its energy and by a quicker direct prediction, which needn't agree with it. This cell was quenched with the gradient, and the glasses in the method's own check against measurements with the direct forces. The optical permittivity is from r²SCAN in VASP.", "check_against_measurements": {"summary": "Barriers for holes were compared with 18 photoemission values from three groups, mostly of simple oxides on GaN. A change of insulator within one group's values was 0.63 eV off, against 1.03 eV for predicting no change, but among the metal oxides alone it was hardly better than predicting no change. Barriers for electrons failed the same check (1.6 eV off, no better than no change), and oxynitrides, the interface's own dipole and the other properties are unchecked.", "properties": {"barrier for holes": {"bar": "missed, with an error in a change of 0.63 eV, where 0.5 was allowed and predicting no change gives 1.03", "least_change_taken_as_resolved": "0.65 eV"}}, "failed": {"barrier for electrons": "an error in a change of 1.63 eV, against a bar of 0.50 and 1.60 for predicting no change"}}, "known_limit": "Against 12 measured cases on GaN and SiC, ten of this method's conduction edges were within about 0.8 eV, as often high as low. MgO's was about 3 eV too low, and that of an oxide of Al and Ti 1.5 eV too high. So a change in the barrier for electrons between insulators was no better than predicting none.", "caveats": ["By our own rule, a cell is partly crystallised if its cations' strongest Bragg peak is over half a perfect crystal's. Glassy ones have 0.15 to 0.4 of it, and some lie between.", "The hybrid's gaps of these glasses can miss those of real films by about 2 eV either way. Silica's is 9.9 eV against a measured 8.9 (Afanas'ev and Stesmans, 2000), and MgO's barriers on GaN are 2.3 eV for holes and 0.1 for electrons, against a measured 1.2 and 2.8 (Supardan and colleagues, 2019)."], "quench_ps": 13.8, "partly_crystallised": false, "density_g_cm3": 3.041, "optical_permittivity_zz": 2.878, "gap_ev": {"r2scan": 4.258, "hse06": 5.272, "dielectric_dependent_pbe0": 6.955, "dielectric_dependent_pbe0_with_vibrations": 6.553}, "cations": {"Al": {"anions_around": 4.489, "median_bond_angstrom": 1.822}, "Si": {"anions_around": 4.0, "median_bond_angstrom": 1.673}}, "largest_force_left_ev_angstrom": 0.033, "structure_from_learned_potential": {"lattice_angstrom": [[11.118, 0.0, 0.0], [0.0, 11.118, 0.0], [0.0, 0.0, 11.118]], "sites_fractional": [["Si", 0.8258, 0.0243, 0.3267], ["O", 0.5047, 0.1459, 0.4885], ["N", 0.6053, 0.7446, 0.1356], ["O", 0.2007, 0.7668, 0.3802], ["O", 0.9642, 0.2859, 0.3189], ["O", 0.3785, 0.5328, 0.8058], ["O", 0.9215, 0.7924, 0.5397], ["Al", 0.2306, 0.4502, 0.834], ["O", 0.4821, 0.2538, 0.2696], ["O", 0.7909, 0.951, 0.1925], ["O", 0.1768, 0.7949, 0.8348], ["N", 0.684, 0.4137, 0.4928], ["O", 0.3607, 0.8003, 0.222], ["O", 0.7542, 0.01, 0.9423], ["Al", 0.2702, 0.5078, 0.1216], ["O", 0.3006, 0.643, 0.5614], ["Al", 0.7589, 0.538, 0.8137], ["Al", 0.5231, 0.1929, 0.0172], ["Si", 0.6984, 0.3084, 0.0964], ["Al", 0.7572, 0.241, 0.822], ["O", 0.2769, 0.2797, 0.8188], ["Al", 0.4871, 0.4076, 0.2006], ["Al", 0.4676, 0.579, 0.9293], ["Al", 0.9263, 0.6696, 0.6394], ["Al", 0.6111, 0.8521, 0.4288], ["Si", 0.0049, 0.6323, 0.8887], ["Al", 0.3342, 0.8353, 0.8674], ["O", 0.9816, 0.4778, 0.1335], ["O", 0.6155, 0.1902, 0.877], ["Al", 0.41, 0.6281, 0.6732], ["Al", 0.2362, 0.12, 0.7791], ["Al", 0.7823, 0.0699, 0.0837], ["O", 0.2718, 0.2108, 0.3778], ["O", 0.3058, 0.9735, 0.7726], ["Al", 0.7985, 0.3454, 0.3482], ["Si", 0.7931, 0.4171, 0.607], ["Al", 0.1132, 0.8494, 0.0004], ["O", 0.0284, 0.7123, 0.0036], ["O", 0.7924, 0.3253, 0.9809], ["O", 0.3788, 0.3929, 0.5047], ["Al", 0.7644, 0.7966, 0.1395], ["O", 0.8898, 0.49, 0.3731], ["Al", 0.1863, 0.5359, 0.5627], ["N", 0.7934, 0.5732, 0.6421], ["Al", 0.0, 0.3899, 0.4322], ["O", 0.0446, 0.2932, 0.96], ["Al", 0.3222, 0.1978, 0.2225], ["N", 0.6575, 0.1644, 0.1248], ["O", 0.9378, 0.7174, 0.788], ["O", 0.6288, 0.5943, 0.8886], ["Al", 0.8549, 0.888, 0.8869], ["Al", 0.5832, 0.1393, 0.3316], ["O", 0.0517, 0.6143, 0.5602], ["Al", 0.8169, 0.1854, 0.5294], ["Al", 0.6194, 0.7523, 0.9559], ["O", 0.5558, 0.5149, 0.2865], ["O", 0.1633, 0.2123, 0.1649], ["O", 0.3507, 0.0416, 0.2043], ["O", 0.4794, 0.0378, 0.9756], ["Al", 0.2824, 0.3672, 0.3861], ["O", 0.3612, 0.2118, 0.0563], ["O", 0.9014, 0.1631, 0.8233], ["Al", 0.2028, 0.2644, 0.0058], ["Al", 0.4415, 0.7287, 0.1155], ["O", 0.3208, 0.4044, 0.2353], ["O", 0.4589, 0.8085, 0.4508], ["O", 0.2696, 0.9019, 0.0012], ["O", 0.7702, 0.9221, 0.4148], ["Al", 0.0093, 0.127, 0.9501], ["Al", 0.8172, 0.9078, 0.5724], ["O", 0.661, 0.8534, 0.5871], ["O", 0.891, 0.5293, 0.9068], ["O", 0.8038, 0.6599, 0.2095], ["O", 0.5566, 0.9767, 0.3262], ["O", 0.9672, 0.0463, 0.3151], ["Al", 0.6034, 0.0225, 0.8733], ["O", 0.1998, 0.6288, 0.1752], ["O", 0.8523, 0.9286, 0.7333], ["Al", 0.3056, 0.8079, 0.4966], ["O", 0.9941, 0.9548, 0.9414], ["Al", 0.5281, 0.4084, 0.5502], ["O", 0.0965, 0.0458, 0.7245], ["O", 0.2909, 0.1671, 0.6249], ["Al", 0.5605, 0.1636, 0.6396], ["O", 0.162, 0.8386, 0.5783], ["O", 0.6211, 0.8617, 0.838], ["O", 0.7461, 0.3849, 0.2068], ["Al", 0.3416, 0.1147, 0.4852], ["O", 0.496, 0.3079, 0.6728], ["Al", 0.3326, 0.3153, 0.6634], ["O", 0.1509, 0.4387, 0.4359], ["O", 0.3137, 0.9701, 0.4396], ["Al", 0.6493, 0.6334, 0.255], ["N", 0.7498, 0.1629, 0.373], ["O", 0.1805, 0.1139, 0.9416], ["Al", 0.5508, 0.873, 0.6968], ["O", 0.5604, 0.3591, 0.0582], ["O", 0.7174, 0.1843, 0.6558], ["N", 0.4444, 0.7405, 0.9502], ["O", 0.6669, 0.6966, 0.4037], ["O", 0.8972, 0.0551, 0.5612], ["O", 0.7837, 0.782, 0.9825], ["O", 0.5392, 0.0303, 0.7194], ["O", 0.0205, 0.6946, 0.3108], ["Al", 0.1689, 0.9012, 0.7194], ["Al", 0.4017, 0.9245, 0.3077], ["O", 0.2208, 0.4302, 0.6713], ["Al", 0.9388, 0.4034, 0.0062], ["Al", 0.9329, 0.5763, 0.2438], ["O", 0.1083, 0.548, 0.8373], ["Al", 0.3321, 0.0362, 0.0442], ["O", 0.2396, 0.4227, 0.9957], ["N", 0.9042, 0.3272, 0.5547], ["Al", 0.6727, 0.591, 0.5197], ["O", 0.7522, 0.3873, 0.7526], ["O", 0.5374, 0.5629, 0.6038], ["Si", 0.1507, 0.7465, 0.2419], ["Al", 0.9421, 0.0586, 0.7121], ["Al", 0.0625, 0.754, 0.4676], ["O", 0.423, 0.5516, 0.0853], ["O", 0.1123, 0.8587, 0.1625], ["Al", 0.0199, 0.1691, 0.2271], ["O", 0.4227, 0.7813, 0.7099], ["O", 0.9291, 0.1368, 0.0933]]}, "structure_after_r2scan": {"lattice_angstrom": [[11.072, -0.01, 0.136], [-0.01, 11.176, -0.009], [0.136, -0.009, 11.14]], "sites_fractional": [["Si", 0.8262, 0.0233, 0.3244], ["O", 0.5028, 0.1472, 0.4876], ["N", 0.6039, 0.7409, 0.1358], ["O", 0.2029, 0.7685, 0.3792], ["O", 0.9652, 0.2871, 0.3149], ["O", 0.3753, 0.5363, 0.8064], ["O", 0.9213, 0.7903, 0.5401], ["Al", 0.2289, 0.4496, 0.8377], ["O", 0.4795, 0.2553, 0.2692], ["O", 0.7908, 0.9493, 0.1906], ["O", 0.1768, 0.7977, 0.8403], ["N", 0.6856, 0.4158, 0.4929], ["O", 0.3612, 0.8123, 0.2158], ["O", 0.7554, 0.0102, 0.9414], ["Al", 0.2683, 0.5051, 0.1218], ["O", 0.301, 0.6413, 0.5611], ["Al", 0.7573, 0.5379, 0.8144], ["Al", 0.5268, 0.1893, 0.0205], ["Si", 0.6995, 0.3072, 0.0986], ["Al", 0.7567, 0.2421, 0.8201], ["O", 0.2772, 0.2811, 0.8203], ["Al", 0.486, 0.4078, 0.1999], ["Al", 0.464, 0.5819, 0.9279], ["Al", 0.9259, 0.6696, 0.641], ["Al", 0.6142, 0.851, 0.4275], ["Si", 0.0025, 0.6358, 0.8927], ["Al", 0.3329, 0.8394, 0.8701], ["O", 0.984, 0.4846, 0.1298], ["O", 0.6161, 0.1884, 0.8787], ["Al", 0.4078, 0.6291, 0.6735], ["Al", 0.2319, 0.1186, 0.777], ["Al", 0.7819, 0.0676, 0.083], ["O", 0.2691, 0.2108, 0.3792], ["O", 0.3057, 0.9736, 0.7701], ["Al", 0.7998, 0.3466, 0.3485], ["Si", 0.7929, 0.4165, 0.6066], ["Al", 0.1097, 0.8554, 0.0004], ["O", 0.0211, 0.719, 0.0058], ["O", 0.7926, 0.3258, 0.9812], ["O", 0.3787, 0.3925, 0.5058], ["Al", 0.7631, 0.7946, 0.1366], ["O", 0.8925, 0.4902, 0.3706], ["Al", 0.1864, 0.5337, 0.5641], ["N", 0.7928, 0.5724, 0.6433], ["Al", 0.0016, 0.3897, 0.4282], ["O", 0.0419, 0.2983, 0.9607], ["Al", 0.3194, 0.1976, 0.2224], ["N", 0.6584, 0.1639, 0.1298], ["O", 0.9404, 0.7184, 0.7884], ["O", 0.6258, 0.5959, 0.8873], ["Al", 0.8556, 0.8879, 0.8853], ["Al", 0.5845, 0.1402, 0.3256], ["O", 0.0518, 0.6125, 0.561], ["Al", 0.8177, 0.1842, 0.5269], ["Al", 0.6166, 0.754, 0.9562], ["O", 0.5528, 0.5149, 0.2857], ["O", 0.1643, 0.2083, 0.1612], ["O", 0.3592, 0.0436, 0.2188], ["O", 0.4955, 0.0278, 0.988], ["Al", 0.285, 0.3658, 0.3875], ["O", 0.3622, 0.1972, 0.0538], ["O", 0.9005, 0.1643, 0.8178], ["Al", 0.2028, 0.2589, 0.9995], ["Al", 0.4395, 0.7249, 0.118], ["O", 0.3183, 0.4027, 0.2348], ["O", 0.4582, 0.8065, 0.4412], ["O", 0.2666, 0.915, 0.9997], ["O", 0.7743, 0.9193, 0.4131], ["Al", 0.0034, 0.1335, 0.9454], ["Al", 0.8177, 0.9072, 0.5704], ["O", 0.6592, 0.8546, 0.5853], ["O", 0.8873, 0.5326, 0.9082], ["O", 0.8045, 0.6615, 0.2095], ["O", 0.5619, 0.9767, 0.3291], ["O", 0.9679, 0.0467, 0.3103], ["Al", 0.6087, 0.0212, 0.8721], ["O", 0.2078, 0.6335, 0.1725], ["O", 0.8512, 0.9277, 0.7316], ["Al", 0.3052, 0.8054, 0.4979], ["O", 0.9908, 0.9565, 0.94], ["Al", 0.5281, 0.4091, 0.5503], ["O", 0.0964, 0.0408, 0.7157], ["O", 0.2883, 0.1698, 0.6256], ["Al", 0.5588, 0.164, 0.6372], ["O", 0.1618, 0.8314, 0.5817], ["O", 0.6202, 0.8613, 0.8363], ["O", 0.7461, 0.3837, 0.2083], ["Al", 0.3396, 0.1159, 0.4857], ["O", 0.4949, 0.3079, 0.6722], ["Al", 0.3307, 0.3162, 0.6655], ["O", 0.1526, 0.4379, 0.4375], ["O", 0.3155, 0.969, 0.4485], ["Al", 0.6479, 0.633, 0.2556], ["N", 0.7507, 0.1611, 0.3724], ["O", 0.1644, 0.1197, 0.9273], ["Al", 0.5495, 0.875, 0.6979], ["O", 0.5614, 0.3555, 0.0603], ["O", 0.7157, 0.1879, 0.6535], ["N", 0.4406, 0.7425, 0.953], ["O", 0.6672, 0.6945, 0.4046], ["O", 0.896, 0.0544, 0.5593], ["O", 0.7802, 0.7831, 0.9796], ["O", 0.5415, 0.0318, 0.7206], ["O", 0.0239, 0.6932, 0.3119], ["Al", 0.1695, 0.8989, 0.7202], ["Al", 0.4074, 0.9218, 0.3169], ["O", 0.218, 0.4309, 0.6748], ["Al", 0.9378, 0.408, 0.006], ["Al", 0.9339, 0.5794, 0.2431], ["O", 0.1088, 0.5497, 0.8482], ["Al", 0.3542, 0.021, 0.0636], ["O", 0.2423, 0.4174, 0.9979], ["N", 0.9035, 0.3269, 0.5502], ["Al", 0.6741, 0.5909, 0.5212], ["O", 0.7534, 0.3877, 0.7535], ["O", 0.5359, 0.5628, 0.6041], ["Si", 0.1531, 0.7488, 0.2413], ["Al", 0.9424, 0.0568, 0.7085], ["Al", 0.064, 0.7513, 0.4686], ["O", 0.4229, 0.5498, 0.0843], ["O", 0.1121, 0.8587, 0.1625], ["Al", 0.0185, 0.1696, 0.2225], ["O", 0.4223, 0.7816, 0.7093], ["O", 0.9265, 0.1381, 0.0917]]}, "run_times": ["r²SCAN and HSE06 on the channel's crystal in our DFT code (4 atoms): 11 s on 16 vCPUs (Intel Xeon).", "melt and quench of the insulator on the channel with PET-MAD, 10 runs (303 atoms): 1,442 to 3,400 s each on 16 vCPUs (AMD EPYC).", "r²SCAN relaxation of the stack in our DFT code, 10 runs (393 atoms): 274 to 1,397 s each on 16 vCPUs (AMD EPYC, Intel Xeon).", "melt, quench and vibrations of the glass with PET-MAD, on its energy's gradient, 6 runs (124 atoms): 4,010 to 4,184 s each on 4 vCPUs (AMD EPYC).", "r²SCAN relaxation of the glass in our DFT code, 6 runs (124 atoms): 104 to 525 s each on 16 vCPUs (AMD EPYC, Intel Xeon).", "levels of the glass in our DFT code, once with HSE06 and twice with dielectric-dependent PBE0, 6 runs (124 atoms): 136 to 225 s each on 16 vCPUs (AMD EPYC, Intel Xeon)."]}